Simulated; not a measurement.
{"film": "amorphous In–Ga–Zn oxide (In:Ga:Zn = 3:1:2)", "defect": "two H in an oxygen vacancy", "method": "Plane-wave PAW DFT in VASP 6.6.1, with the potentials In_d, Ga_d_GW, Zn, O and H, at 450 eV, in a periodic amorphous cell of about 72 metal atoms, made self-consistent at the one k-point (¼, ¼, ¼). Each run begins with a rough one in PBEsol, which in a charged cell gives a BRMIX warning, as it starts from neutral atoms. Every run is a single point at a structure that r²SCAN relaxed in our DFT code, in a cell that a learned potential had quenched. A defect's structure is a minimum from a search about one site. It needn't be the lowest there, nor its charge the stable one. The cell has one defect for about 100 O, and a uniform background cancels any charge. Its O are matched to the perfect film's by the least movement, which also names any vacant site, and a distance from the defect is from the nearest of that site and its H. r²SCAN and LAK are meta-GGAs, and HSE06 is a screened hybrid. A quadrupole coupling, as NMR sees it, is C_Q = eQV_zz/h, where V_zz is the largest principal value in size of the electric field gradient at the nucleus, with the atoms at rest and no spin. η is that tensor's asymmetry, from 0 to 1, and near 1 the sign of C_Q means little. Q is 2.85783 for ²H, −25.58 for ¹⁷O, 772 for ¹¹⁵In, 107 for ⁷¹Ga and 122 for ⁶⁷Zn, in mb (Pyykkö, Mol. Phys. 116, 1328, 2018), the last good to 8%. The cores are frozen, so their polarisation is left out. The atoms described are any H, any hydroxyl's O, the nearest metal to any H on metal and, where electrons are trapped, the nearby metal or pair of metals whose spheres gain most s electrons in r²SCAN. Beside an H, those must also match the metals that hold the electrons in our DFT code. If that leaves no O or no metal, the most changed one is added, which is that within 4 Å whose 1s level the defect moves most, up or down. In, Ga and Zn count as bonded to O within 2.65, 2.35 and 2.5 Å, and to H within 2.45, 2.2 and 2.25, and H to O within 1.3.", "film's_making": "The film is modelled by 7 cubic, periodic and stoichiometric cells of 168 atoms, with no surface and no hydrogen of their own. A learned potential cooled each from a melt, at 10 K/ps from 1,900 to 700 K, at no pressure. 1 more of this film's cells was dropped for beginning to crystallise. r²SCAN relaxed the cells to zero pressure, though a cube keeps a shear stress of about 1 GPa, and aged them: it put a vacancy (neutral, and +2) or a proton at each O, or a hydride beside each metal atom, relaxed, undid that and relaxed again, and kept any form that was over 0.04 eV lower with no O–O or metal–metal bond. A wider search can still find lower ones. A sputtered or ALD film isn't made so, and its structure may differ.", "known_errors": "Against PySCF's r²SCAN with all electrons in 11 small molecules, the gradients at In, Ga and Zn were on average 10 to 12% too small with the usual potentials, and 2 to 4% with semicore ones, which free the next s and p shells. With either they were about 4% too small at O, and 3% too large at H. In four cells of amorphous InGaZnO₄, semicore potentials raised In's by 10%, Ga's by 9% and Zn's by 4%. No value here is corrected for that. In five defects' cells with the usual potentials, a cutoff of 600 eV or four k-points moved an element's in r²SCAN by under 1% on average. No larger cell was tried, and no second code has repeated a film.", "lab_check": "Against seven measured couplings of Zn, Ga and O in crystalline oxides and hydroxides, r²SCAN's median miss was 20%, which misses our bar of 15%, LAK's 20% and HSE06's 18%. r²SCAN's were 20 to 26% too small at three Ga, 43% at the one Zn, and up to 17% too large at three O. With semicore potentials, which we tried afterwards, its median miss was 18%. We found none at In or H, or in a film.", "series": "Quadrupole couplings: pairs of H in oxygen vacancies in amorphous In–Ga–Zn oxide (In:Ga:Zn = 3:1:2)", "cell": {"name": "cell 7, site 103", "atoms_with_no_defect": "In36 Ga12 Zn24 O96", "side_Å": 12.89, "film's_density_g/cm³": 6.19}, "charge": "0", "hydrogen_is": "two H on metals", "metals_about_the_vacant_site_in_the_perfect_film": "In4", "atoms_within_4_Å_of_the_defect_or_described_below,_by_their_numbers_in_this_cell,_xyz_in_Å": "the vacant site: -0.31 -0.28 -0.10; H 167: 0.00 0.00 0.00; H 168: -1.86 0.29 2.40; In 5: -3.45 -0.46 2.72; In 27: -0.76 0.98 -1.68; In 8: -1.02 1.64 3.77; In 24: 1.28 0.44 1.66; In 29: 1.25 -1.72 -0.84; O 102: -2.33 2.74 2.61; In 10: -2.35 -1.76 -0.38; O 87: 0.45 -0.68 -2.50; O 139: 0.41 0.11 3.61; Zn 60: -0.48 -1.77 3.17; O 96: 1.35 -1.84 1.29; O 143: -2.04 1.86 -0.22; O 78: -1.72 -2.36 1.64; O 73: 2.37 1.46 0.10; O 113: -2.45 -1.79 4.16; O 80: -0.69 -2.94 -0.87; O 99: -3.79 -0.41 0.46; O 115: -2.26 -0.67 -2.23; Ga 46: -1.32 2.96 1.08; O 112: 0.28 2.38 1.88; O 109: -2.10 0.77 5.47; O 136: -4.66 0.93 3.69; O 81: 0.19 3.05 -1.38; Ga 45: -3.81 1.36 -0.16; Zn 50: 2.04 2.44 -1.59; O 133: 3.37 -0.97 -0.72; O 150: -4.67 -2.19 2.33; In 31: -4.36 3.14 2.99; In 17: -1.03 -1.95 -3.51; O 128: -4.83 2.35 0.98; In 23: -3.12 -3.43 3.00; In 28: -1.23 -1.35 5.99", "nuclei": [{"nucleus": "²H of atom 167", "is": "an H on metal", "neighbours_(and_how_many_O_each_metal_has)": "In at 2.09 Å (5 O), In at 2.14 Å (5 O), In at 2.28 Å (5 O); nearest O at 2.62 and 2.63 Å", "C_Q_MHz": {"r²SCAN": 0.024, "LAK": 0.026, "HSE06": 0.025}, "η": {"r²SCAN": 0.61, "LAK": 0.62, "HSE06": 0.6}}, {"nucleus": "²H of atom 168", "is": "an H on metal", "neighbours_(and_how_many_O_each_metal_has)": "In at 1.79 Å (4 O), In at 2.10 Å (5 O); nearest O at 2.51 and 2.58 Å", "C_Q_MHz": {"r²SCAN": 0.054, "LAK": 0.056, "HSE06": 0.054}, "η": {"r²SCAN": 0.28, "LAK": 0.27, "HSE06": 0.29}}, {"nucleus": "¹⁷O of atom 87", "is": "the most changed O within 4 Å", "neighbours_(and_how_many_O_each_metal_has)": "Zn at 2.02 Å (5 O), In at 2.11 Å (5 O), In at 2.19 Å (5 O), In at 2.21 Å (5 O)", "from_the_defect_Å": 2.55, "in_the_perfect_film": "Zn at 1.93 Å (5 O), In at 2.12 Å (5 O), In at 2.14 Å (6 O), In at 2.36 Å (6 O)", "moved_from_there_Å": 0.19, "in_the_perfect_film_in_r²SCAN": {"C_Q_MHz": 3.33, "η": 0.56}, "C_Q_MHz": {"r²SCAN": 2.94, "LAK": 2.81, "HSE06": 3.05}, "η": {"r²SCAN": 0.77, "LAK": 0.78, "HSE06": 0.76}}, {"nucleus": "¹¹⁵In of atom 27", "is": "the nearest metal to an H on metal", "neighbours": "O at 2.08, 2.13, 2.21, 2.30 and 2.30 Å; H at 2.09 Å; nearest metal Zn at 3.16 Å", "from_the_defect_Å": 2.07, "in_the_perfect_film": "O at 2.08, 2.10, 2.16, 2.31, 2.33 and 2.36 Å; nearest metal Zn at 3.19 Å", "moved_from_there_Å": 0.07, "in_the_perfect_film_in_r²SCAN": {"C_Q_MHz": -282, "η": 0.95}, "C_Q_MHz": {"r²SCAN": 225, "LAK": 223, "HSE06": 236}, "η": {"r²SCAN": 0.69, "LAK": 0.7, "HSE06": 0.69}}, {"nucleus": "¹¹⁵In of atom 5", "is": "the nearest metal to an H on metal", "neighbours": "O at 2.08, 2.16, 2.20 and 2.29 Å; H at 1.79 Å; nearest metal In at 3.01 Å", "from_the_defect_Å": 1.79, "in_the_perfect_film": "O at 2.12, 2.17, 2.19, 2.26 and 2.34 Å; nearest metal In at 3.04 Å", "moved_from_there_Å": 0.27, "in_the_perfect_film_in_r²SCAN": {"C_Q_MHz": 126, "η": 0.78}, "C_Q_MHz": {"r²SCAN": -229, "LAK": -229, "HSE06": -238}, "η": {"r²SCAN": 0.68, "LAK": 0.67, "HSE06": 0.7}}], "other_atoms_within_4_Å": {"columns": "the atom (and its neighbours), its distance from the defect in Å, C_Q in MHz in the perfect film in r²SCAN, the same here in r²SCAN, LAK and HSE06, and η here in r²SCAN", "rows": ["In 8 (5 O and 1 H, was 5 O) 2.10 -310 210 209 220 0.42", "In 24 (5 O and 1 H, was 6 O) 2.14 -69 173 173 182 0.55", "In 29 (5 O and 1 H, was 6 O) 2.25 233 -158 -157 -166 0.91", "O 102 (In2Ga) 2.51 3.31 5.08 4.73 5.33 0.18", "In 10 (5 O, was 6 O) 2.54 158 230 230 241 0.66", "O 139 (In2Zn2, was In3Zn) 2.58 4.30 -3.06 -3.02 -3.11 0.36", "Zn 60 (4 O, was 5 O) 2.60 25.5 -24.9 -25.4 -25.8 0.56", "O 96 (In2Ga) 2.62 4.79 5.13 4.79 5.34 0.46", "O 143 (InGa2) 2.75 5.41 5.71 5.27 5.96 0.21", "O 78 (In3Zn) 2.75 -1.59 -2.03 -1.96 -2.07 0.66", "O 73 (InGaZn) 2.78 5.21 4.81 4.45 5.04 0.35", "O 113 (In3Zn) 2.79 4.17 3.48 3.22 3.70 0.77", "O 80 (In4) 2.79 -1.79 -1.70 -1.58 -1.79 0.87", "O 99 (In2GaZn) 2.83 2.39 -2.37 -2.20 -2.50 0.26", "O 115 (In3Zn) 2.92 2.68 -2.70 2.55 -2.79 0.98", "Ga 46 (4 O) 3.03 18.8 10.1 9.9 10.3 0.79", "O 112 (In2GaZn) 3.04 2.98 4.10 3.93 4.16 0.22", "O 109 (In4) 3.12 -1.62 -1.58 -1.47 -1.68 0.52", "O 136 (In3Zn) 3.16 -3.39 -2.31 -2.16 -2.45 0.77", "O 81 (In3Zn) 3.36 -1.80 -2.41 -2.30 -2.54 0.59", "Ga 45 (4 O) 3.39 11.4 9.3 9.3 9.7 0.79", "Zn 50 (4 O) 3.55 17.0 -11.7 -11.8 -12.0 0.64", "O 133 (In2Ga2) 3.58 3.67 3.80 3.60 3.92 0.48", "O 150 (In2Zn2) 3.75 2.19 2.63 2.47 2.80 0.47", "In 31 (6 O) 3.84 -66 62 62 66 0.74", "In 17 (5 O) 3.86 172 -184 -182 -193 0.84", "O 128 (InGa2) 3.89 4.95 4.97 4.53 5.22 0.77", "In 23 (5 O) 3.97 -215 -210 -208 -224 0.54", "In 28 (6 O, was 5 O) 3.99 -381 -374 -372 -396 0.39"]}, "run_times": ["r²SCAN ground state, with core levels and field gradients, in VASP, 2 runs (168 to 169 atoms): 652 to 721 s each on 16 vCPUs (AMD EPYC).", "LAK ground state, with core levels and field gradients, in VASP (169 atoms): 1,083 s on 16 vCPUs (AMD EPYC).", "HSE06 ground state, with core levels and field gradients, in VASP (169 atoms): 4,408 s on 16 vCPUs (AMD EPYC)."]}